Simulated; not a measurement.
{"formula": "Hf3Ni2Au3", "space_group": "P-62m", "property": "Mössbauer parameters", "of": {"nucleus": "197Au"}, "method": {"name": "r²SCAN", "program": "dft", "known_error": "Those of linear gold(I) were 11 to 38% too small, and those of square-planar gold(III) up to 1.9 mm/s off, most of all where the measured one is near zero."}, "notes": ["Spin–orbit coupling is left out, which can move the gradients at and beside Hf and Au. In our tests it moved some heavy elements' by next to nothing, and Bi's in Bi₂Se₃ by over half.", "The line was fitted to shifts from −1.47 to +2.45 mm/s, so one outside that range may be further off."], "values": {"sites": {"Au": {"isomer_shift_mm_per_s": null, "quadrupole_splitting_mm_per_s": 3.25, "Vzz_1e21_V_per_m2": 29.2, "asymmetry": 0.55, "Vzz_axis": "along c"}}}, "structure": {"cell": {"a": 6.889, "c": 3.313}, "sites": [["Hf", "3f", 0.4125, 0, 0], ["Ni", "2d", "1/3", "2/3", 0.5], ["Au", "3g", 0.7581, 0, 0.5]], "relaxed_in": "r²SCAN", "starting_structure": "a guess, made by putting other elements into another crystal's structure, and relaxing or resizing it with learned potentials"}, "ground_state": {"method": "r²SCAN", "program": "dft", "energy_above_hull_meV_per_atom": 1, "magnetic_order": "none"}, "notes_on_the_results": {"notes": ["The parameters are for atoms at rest. Velocities are for the γ ray of 77.3 keV. The splitting has the sign of eQVzz, for the ground level's tabulated quadrupole moment Q of +547 mb (Stone, IAEA, INDC(NDS)-0833, 2021).", "At Au the isomer shift comes out as +4.32 mm/s.", "By Löwdin's projections in the DFT code, Au's d orbitals hold 9.54 electrons, and dxy + dx²−y² − (dxz + dyz)/2 − dz² is −0.03, with z along the axis of Vzz. These counts move charge from anions to cations, so they compare only between sites with like neighbours, and to about 0.03 electron. A positive imbalance makes Vzz more positive, but uneven p orbitals, which aren't counted, often outweigh it.", "The isomer shift is against a source in Pt, from the density at the nucleus by a straight line that is fitted to the measured shifts of 12 sites. It misses those by nearly a fifth of their range, so the shift isn't given as a value."]}, "run_times": {"this_property": ["r²SCAN single point with electric field gradients (8 atoms, 3,600 k-points): 3.2 min on 4 vCPUs (Intel Xeon).", "r²SCAN single point with electric field gradients on a coarser k-mesh as a check (8 atoms, 1,900 k-points): 48 s on 4 vCPUs (Intel Xeon).", "r²SCAN single point (8 atoms, 735 k-points): 43 s on 4 vCPUs (AMD EPYC).", "Together these used 19 vCPU-minutes."]}}